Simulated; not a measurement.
{"formula": "AgMnTe2", "space_group": "P2_1/m", "property": "orbital make-up of the electronic states", "method": {"name": "r²SCAN+rVV10, with Löwdin's projections of the states", "program": "our DFT code", "known_error": "In our tests on 61 crystals, our DFT code and VASP agreed within 0.05 eV on a centre and 1 point on a share nine times in ten, but another choice of orbitals often changes a share by 10 to 60% of itself, and typically moves a centre by 0.1 eV, or by 0.3 for an early metal's d and 0.7 for a metal's p."}, "notes": ["Our DFT code projects the states on free atoms' orbitals, made orthogonal by Löwdin's method, and our own script averages over energy, so counts and shares are approximate.", "A shell's centre is the mean energy of the middle 80% of its filled states, over all its element's atoms, and its marks are the means around their 10% and 90% points. Its count includes its share of the bonds, so a formally empty shell has one too.", "Energies are from the Fermi level, and states are counted down to −12 eV, or −17 for Te 5s and Te 5p. A shell may have gaps between its marks, so its centre is a mean and needn't be a level. Weight in a distant band can pull a mark far out, and the centre too.", "Densities of states are of both spins, and are converged to about 5%, except beside narrow peaks and in dips. Those at the Fermi level are averaged over about 0.1 eV, so beside a steep edge they take in its tail.", "The rest of the states lies in shells that aren't named, such as most elements' outer s, or in no orbital, as between the atoms. Most metals' empty p shells aren't projected on, so their neighbours' counts and shares take in part of that weight.", "These states are calculated without spin–orbit coupling, which would split Te 5p.", "The remaining notes are on the crystal's structure and ground state.", "r²SCAN+rVV10 can give a metal moments that are too large, or that the real one lacks, and can choose the wrong order."], "caution": "The crystal's structure or ground state is in some doubt; see the notes after the results.", "structure": {"cell": {"a": 7.028, "b": 4.182, "c": 7.347, "beta": 105.38}, "sites": [["Ag", "2e", 0.1364, 0.25, 0.0832], ["Mn", "2e", 0.2822, 0.25, 0.5044], ["Te", "2e", 0.5344, 0.25, 0.2653], ["Te", "2e", 0.9814, 0.25, 0.6966]], "relaxed_in": "r²SCAN+rVV10", "starting_structure": "a calculated one from the Alexandria database"}, "values": {"filled_shells": {"Ag 4d": {"electrons_per_atom": 9.9, "centre_eV": -4.67, "lower_mark_eV": -5.6, "upper_mark_eV": -3.1}, "Mn 3d": {"electrons_per_atom": 5.4, "centre_eV": -3.58, "lower_mark_eV": -4.7, "upper_mark_eV": -1.8}, "Te 5s": {"electrons_per_atom": 1.9, "centre_eV": -11.47, "lower_mark_eV": -12.3, "upper_mark_eV": -7.9}, "Te 5p": {"electrons_per_atom": 4.7, "centre_eV": -2.95, "lower_mark_eV": -5.5, "upper_mark_eV": -0.8}}, "states_at_the_fermi_level_per_eV_per_atom": 0.39, "mean_states_per_eV_per_atom_in_ranges_from_the_fermi_level": {"−1.5 to 0 eV": 0.46, "−0.3 to 0 eV": 0.36, "0 to 0.3 eV": 0.4, "0 to 1.5 eV": 0.36}, "shares_at_the_fermi_level_percent": {"Te 5p": 75, "Mn 3d": 14, "Ag 4d": 5, "Te 5s": 1, "the rest": 5}, "states_at_the_fermi_level_per_eV_per_atom_of_its_element": {"Ag 4d": 0.075, "Mn 3d": 0.22, "Te 5s": 0.008, "Te 5p": 0.59}}, "ground_state": {"method": "r²SCAN+rVV10", "program": "our DFT code", "energy_above_hull_meV_per_atom": 49, "magnetic_order": "ferromagnetic", "kind_of_order_is_decided_in_this_method": false}, "notes_on_the_results": {"notes": ["Within 1.5 eV of the Fermi level the density of states, per eV and atom and averaged over about 0.1 eV, is highest (0.67) at the upper end of that range. Within 1.5 eV of the Fermi level it is lowest (0.081) at +0.80 eV.", "The remaining notes are on the crystal's structure and ground state.", "The magnetic order is undecided, since the lowest states are too close to rank with confidence."]}, "run_times": {"this_property": ["Our DFT code, r²SCAN+rVV10 single point with density of states (8 atoms, 270 k-points, 1,600-point k-mesh for the density of states, spin-polarised): 2.1 min on 16 vCPUs (Intel Xeon)."]}}